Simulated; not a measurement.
{"formula": "ZrSe2S", "space_group": "P2_1/m", "property": "lattice thermal conductivity", "of": {"temperature_K": 300}, "method": {"name": "the phonons' Boltzmann equation with three-phonon, four-phonon and isotope scattering, and wave-like tunnelling between branches, on forces from r²SCAN+rVV10", "program": "The DFT code, phono3py 4.13 and FourPhonon 1.3, with our own scripts for the force constants", "known_error": "In our test of r²SCAN+rVV10 near 300 K on 14 crystals of layers or chains, and none of molecules, it was typically a factor of 1.4 from the measured value, and mostly too high."}, "notes": ["Se and S are ordered here on sites with like surroundings, over which a real sample may mix them at random. The conductivity is the ordered model's. Scattering by disorder is left out, so the disordered alloy's may be several times lower, above all where it mixes unlike masses.", "The conductivity is a mean over directions, for the perfect lattice as it is at 0 K, whether or not that survives to this temperature.", "The force constants were fitted to the forces in 178 randomly displaced supercells, with Born charges found by perturbation theory with r²SCAN.", "Across weak bonds the value is the least sure: in three layered crystals, other random supercells moved it by 11 to 24%, and the ratio of the best direction to the worst by up to 37%.", "The strongest bonds set the cubic forces' share, which says little of a loosely held atom.", "The carriers' medians are weighted by the heat that each mode carries, and that of the free path needn't be the product of the other two. These medians follow whichever modes still carry the heat, so more scattering can raise them.", "The carriers' speed along a direction is only its part that way, and the figures that name no direction are of the mean.", "Branches are counted from the lowest at each wavevector.", "The phonons' mesh has 1,309 wavevectors, and a listed mode's share of the heat is that of all its equivalent wavevectors together. The modes nearest Γ also stand for the longer waves that the mesh misses, so their shares, and those of the lowest frequencies, depend on the mesh.", "Tunnelling between branches is in the conductivity, and is left out of the shares of the heat and of the medians.", "The grains' walls are taken to scatter every phonon. The values by axis within one grain include tunnelling.", "An element's sites are numbered in the order in which the structure lists them.", "Wavevectors q are in the reciprocal axes of the conventional cell."], "caution": "The crystal's structure or ground state is in some doubt; see the notes after the results.", "structure": {"cell": {"a": 5.348, "b": 3.731, "c": 9.308, "beta": 97.83}, "sites": [["Zr", "2e", 0.2093, 0.25, 0.3384], ["Se", "2e", 0.6317, 0.25, 0.8476], ["Se", "2e", 0.7345, 0.25, 0.4441], ["S", "2e", 0.0372, 0.25, 0.8178]], "relaxed_in": "r²SCAN+rVV10", "starting_structure": "a calculated one from the Open Quantum Materials Database"}, "values": {"conductivity_W_per_m_K": 7.1, "conductivity_by_axis_W_per_m_K": {"a": 6.3, "b": 14, "c": 1.3}, "principal_conductivities_W_per_m_K": [1.3, 6.3, 14], "isotopically_pure_conductivity_W_per_m_K": 7.3, "conductivity_in_100_nm_grains_W_per_m_K": 4.1, "conductivity_by_axis_within_one_100_nm_grain_W_per_m_K": {"a": 3.6, "b": 8.2, "c": 0.54}, "frequency_below_which_heat_is_carried_in_100_nm_grains_cm-1": {"50%": 64, "90%": 141}, "percent_of_heat_by_the_lowest_three_branches_in_100_nm_grains": 66, "lattice_thermal_diffusivity_mm2_per_s": 4.2, "isochoric_heat_capacity_MJ_per_m3_K": 1.67, "heat_carriers": {"median_free_path_nm": 61, "median_speed_km_per_s": 2.3, "median_lifetime_ps": 22, "percent_of_heat_capacity_that_carries_half_the_heat": 1.4}, "heat_carriers_along_the_best_direction": {"median_speed_km_per_s": 2.1, "median_lifetime_ps": 19, "percent_of_heat_capacity_that_carries_half_the_heat": 1.2}, "heat_carriers_along_the_worst_direction": {"median_speed_km_per_s": 1.6, "median_lifetime_ps": 97, "percent_of_heat_capacity_that_carries_half_the_heat": 0.07}, "frequency_below_which_heat_is_carried_cm-1": {"50%": 46, "90%": 110}, "percent_of_heat_by_frequency_cm-1": {"0 to 20": 13, "20 to 40": 31, "40 to 60": 20, "60 to 80": 15, "80 to 100": 8, "100 to 120": 4, "120 to 140": 2, "140 to 160": 2, "over 160": 4}, "percent_of_heat_by_branch": {"1": 22, "2": 26, "3": 30, "4": 6, "5": 3, "6": 2, "7 to 24": 10}, "modes_that_carry_the_most_heat": [{"branch": 3, "at": "q = (0, 1/17, 0)", "equivalent_wavevectors": 2, "frequency_cm-1": 28, "speed_km_per_s": 5.2, "lifetime_ps": 140, "percent_of_heat": 3.4}, {"branch": 2, "at": "q = (1/11, 0, 0)", "equivalent_wavevectors": 2, "frequency_cm-1": 14, "speed_km_per_s": 2.4, "lifetime_ps": 450, "percent_of_heat": 2.6}, {"branch": 3, "at": "q = (1/11, 1/17, 0)", "equivalent_wavevectors": 4, "frequency_cm-1": 34, "speed_km_per_s": 4.5, "lifetime_ps": 78, "percent_of_heat": 2.5}, {"branch": 3, "at": "q = (0, 1/17, 1/7)", "equivalent_wavevectors": 4, "frequency_cm-1": 31, "speed_km_per_s": 4.7, "lifetime_ps": 74, "percent_of_heat": 2.5}, {"branch": 2, "at": "q = (0, 1/17, 0)", "equivalent_wavevectors": 2, "frequency_cm-1": 13, "speed_km_per_s": 2.5, "lifetime_ps": 420, "percent_of_heat": 2.3}, {"branch": 3, "at": "q = (1/11, 1/17, −1/7)", "equivalent_wavevectors": 4, "frequency_cm-1": 36, "speed_km_per_s": 4.2, "lifetime_ps": 64, "percent_of_heat": 1.7}, {"branch": 3, "at": "q = (1/11, 1/17, 1/7)", "equivalent_wavevectors": 4, "frequency_cm-1": 37, "speed_km_per_s": 4.1, "lifetime_ps": 53, "percent_of_heat": 1.2}, {"branch": 3, "at": "q = (0, 0, 1/7)", "equivalent_wavevectors": 2, "frequency_cm-1": 15, "speed_km_per_s": 2.9, "lifetime_ps": 170, "percent_of_heat": 1.2}], "heat_capacity_weighted_anharmonic_linewidth_percent_of_frequency": 1.2, "cubic_forces_at_classical_thermal_displacements_percent_of_harmonic": 17, "four_phonon_percent_of_heat_carrying_phonons_scattering": 8, "tunnelling_percent_of_conductivity": 1}, "ground_state": {"method": "r²SCAN+rVV10", "program": "dft", "energy_above_hull_meV_per_atom": 40, "magnetic_order": "none"}, "notes_on_the_results": {"notes": ["The direction of the lowest principal value lies 1° from the normal to a and b.", "The conductivity would be 10% higher without four-phonon scattering, and 3% lower in the relaxation-time approximation.", "Our own correction for the longest sound waves, which phono3py's mesh samples poorly, gives 11% of the conductivity.", "By the fitted force constants, the lowest optical mode at Γ is 63 cm⁻¹, moving the atoms mostly along a, with 69% of its kinetic energy on Se (66% on Se1), 20% on S and 11% on Zr; and the lowest mode of the waves that double the cell, at q = (0, 0, 1/2), is 21 cm⁻¹, moving the atoms mostly along a, with 56% of its kinetic energy on Se (30% on Se2 and 26% on Se1), 33% on Zr and 11% on S. Under 40 cm⁻¹ the fit can be off by tens of cm⁻¹, and can hide a weak instability. A mode can be low because its atoms are heavy, so these shares needn't show which atom is held most loosely.", "A separate calculation of its harmonic spectrum, by frozen waves, found no imaginary mode at its own wavevectors.", "The remaining notes are on the crystal's structure and ground state.", "The crystal lies 40 meV per atom above another structure of this formula, one from OQMD in space group P2_1/m too but with its atoms arranged differently.", "At its size, the gap in r²SCAN+rVV10 is typically 20 to 40% too narrow, by our tests, and can be under half the real one."]}, "run_times": {"this_property": ["Drawing of randomly displaced supercells: 1 s on 4 vCPUs (AMD EPYC).", "r²SCAN+rVV10 single point, 138 runs: from 7 s (32 atoms, 2×2×2 k-mesh) to 20 s (40 atoms, 18 k-points) on 16 vCPUs (AMD EPYC), summing to 27 min.", "r²SCAN+rVV10 single point, 44 runs (24 atoms): from 14 s (10 k-points) to 26 s (12 k-points) on 4 vCPUs (AMD EPYC), summing to 14 min.", "r²SCAN DFPT permittivity and Born charges with their ground state (8 atoms, 126 k-points, 540-point k-mesh for the density and further k-points of its own for the field's response): 66 s on 16 vCPUs (AMD EPYC).", "phono3py and FourPhonon, phonon Boltzmann transport with three-phonon scattering and randomly sampled four-phonon processes, after a fit of force constants to given forces (8 atoms, 1,309 three-phonon q-points): 5.5 min on 16 vCPUs (AMD EPYC).", "Together these used 9.8 vCPU-hours."]}}